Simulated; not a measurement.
{"step": "Al(C2H5)2(acac)* → Al(C2H5)(acac)* + C2H5*", "abbreviations": {"acac": "acetylacetonate, C5H7O2"}, "face": "NiAl(100)", "about": "Part of a network of reactions for the thermal atomic layer deposition of NiAl on itself. The slab was cut from the crystal at rev-vdW-DF2's lattice (a = 2.881 Å), and is 8.6 Å thick, with its lowest 57% of atoms held and Al outermost. In rev-vdW-DF2 its surface energy is 26% above that of the lowest face that was tried, (110), at chemical potentials midway between those of the film's equilibria with its two neighbouring solids. In rev-vdW-DF2's tests of this slab with Cl, CO and an adatom, a finer k-mesh than the energies' moved an energy of adsorption by up to 0.02 eV (1.4%), a wider cell (where the site was the same) by 0.007 eV (0.4%), and more held layers by 0.03 eV (1.9%), where the percentages are of those energies' mean size.", "method": "Plane-wave PAW DFT in our DFT code. rev-vdW-DF2 made the structures and vibrations, from starts that learned potentials proposed, and r²SCAN+rVV10, optB88-vdW and RPBE are single points on those structures. optB88-vdW is close kin to rev-vdW-DF2, so their agreement shows little, and RPBE has no dispersion, so it binds large fragments too weakly. A star marks what is adsorbed. Each fragment is alone in its cell on a clean face, where a film that grows is crowded and rough. Energies are electronic, with no zero-point energy unless they say so. The slab is Al72Ni54, with its lowest 72 atoms held, in a cell of 1.49 nm² by 27.5 Å, with a dipole correction. Its k-mesh is 2×2 shifted for structures and 3×3 shifted for energies, which are extrapolated from a Gaussian smearing of 0.2 eV. Each energy had a search for lower electronic states. rev-vdW-DF2's also tested for a magnet, and the other methods have spin only where it found one. Wavenumbers are with the slab held still, so by the reduced mass the stretch of a bond to one of its atoms is too low, by up to about half where that atom is much the lighter. Reactants and products are each at their lowest found, and apart, from runs that aren't among those timed here. Free molecules and solids were relaxed in rev-vdW-DF2 too, in cells and meshes of their own, and each method has one cutoff for them and the slab. Atoms count as bonded within 1.22 times the sum of their covalent radii plus 0.1 Å, and hollows of different stacking aren't told apart.", "search": "The learned potential PET-MAD began 18 scans and 40 guesses with the bonds half made, and refined the lowest, which it also tried at 24 other places. Another learned potential climbed from 32 copies of the lowest tops. DFT tried 4 of the lowest paths, and a lower one may exist. Moves between sites and conformers are taken to be faster than the step. One calculator jumped between all these structures, which is the likely cause of any warning on its trajectory's energy.", "known_errors": ["Against 15 barriers of small molecules on Ru, Rh, Ir and NiAl, derived from measurements (three are those of functionals that match molecular beams, one of them RPBE), the mean absolute error was 0.41 eV (46% of the mean size) in rev-vdW-DF2, 0.50 (55%) in r²SCAN+rVV10, 0.35 (39%) in optB88-vdW and 0.16 (18%) in RPBE. On average rev-vdW-DF2 put the 7 from the gas 0.56 eV (77%) too low, the 5 splittings on the surface 0.29 eV (31%) too low and the 3 recombinations 0.28 eV (22%) too high. In rev-vdW-DF2, 29 differences between them of over 0.2 eV (0.87 on average) were 58% off, and 86% had the right sign. So rev-vdW-DF2 missed our pass mark (0.2 eV and 25%, with differences under 50% off and 85% right in sign). RPBE met it. Trends between faces are barely tested. No measured case had a halogen, a precursor or a large ligand, or was on Mo or a silicide.", "In all 26 whole reactions that were checked against tabulated enthalpies (of metal halides, carbonyls and RuO₄), all four methods put the way from the gaseous precursor to the film too far uphill, by a mean 1.6 to 1.9 eV a molecule (47% to 57% of the mean size). Their spread doesn't show this error, and how it's shared among the steps is unknown.", "A random 162 steps were searched again on PET-MAD alone, about three times as hard and from another seed. In rev-vdW-DF2 its top was over 0.1 eV lower (about 14% of a typical barrier) in 24, and that much higher in 11. Only 10 of the lower ones were converged saddles that lead to the products, and those were at most 0.5 eV lower.", "As a test of the program alone, VASP made r²SCAN+rVV10 single points on the same structures for 1099 steps of smaller fragments without spin. Its barriers differed from our DFT code's by a mean 0.004 eV (0.6% of their mean size), and by at most 0.03."], "outcome": "The top is a saddle that was converged on DFT's forces, with a negative curvature along its mode. DFT relaxations from its two sides gave the structures before and after it. Those could stop at 0.05 eV/Å, so either may be a shelf and no true minimum.", "top_above_the_reactants_eV": {"rev-vdW-DF2": 0.3, "r²SCAN+rVV10": 0.26, "optB88-vdW": 0.34, "RPBE": 0.43, "range": "0.17 eV, 51% of their mean size (0.08 eV without RPBE)"}, "top_above_the_free_molecule_eV": {"rev-vdW-DF2": -2.93, "r²SCAN+rVV10": -3.31, "optB88-vdW": -3.02, "RPBE": -0.69, "range": "2.62 eV, 105% of their mean size (0.38 eV without RPBE)", "signs": "agree"}, "reaction_energy_eV": {"rev-vdW-DF2": -0.74, "r²SCAN+rVV10": -0.75, "optB88-vdW": -0.81, "RPBE": -0.75, "range": "0.07 eV, 9% of their mean size (0.07 eV without RPBE)", "signs": "agree"}, "rates": {"about": "By transition-state theory, at kT/h over the highest in free energy of the top and the two sides, with no tunnelling, diffusion or count of equivalent paths. Where two fragments meet, a constant is per site, and is to be multiplied by both coverages. The adsorbate's atoms vibrate harmonically on a rigid slab, with imaginary modes and those under 50 cm⁻¹ raised to that, which understates the entropy of what is loosely bound.", "°C": [200, 300, 400], "forward": {"rev-vdW-DF2_zero_point_change_to_the_top_eV": 0.01, "rev-vdW-DF2_prefactor_over_the_top_at_300_°C_per_s": "5.9e+11", "log10_rate_constant_per_s": {"rev-vdW-DF2": [8.5, 9.1, 9.5], "r²SCAN+rVV10": [9.0, 9.5, 9.8], "optB88-vdW": [8.0, 8.7, 9.1], "RPBE": [7.1, 8.0, 8.5], "range": [1.9, 1.5, 1.3], "range_without_RPBE": [1.0, 0.8, 0.7]}}, "backward": {"rev-vdW-DF2_zero_point_change_to_the_top_eV": 0.06, "rev-vdW-DF2_prefactor_over_the_top_at_300_°C_per_s": "5.5e+11", "log10_rate_constant_per_s": {"rev-vdW-DF2": [0.1, 2.1, 3.5], "r²SCAN+rVV10": [0.4, 2.3, 3.7], "optB88-vdW": [-1.2, 1.1, 2.6], "RPBE": [-1.4, 0.9, 2.5], "range": [1.8, 1.4, 1.2], "range_without_RPBE": [1.6, 1.2, 1.1]}}, "from_the_gas": {"about": "Of an ideal gas that is trapped at every collision, and then either leaves or takes this step, on 15 sites a nm².", "collisions_per_site_and_s_at_10_Pa": [5900.0, 5400.0, 5000.0], "log10_chance_per_collision": {"rev-vdW-DF2": [0.0, 0.0, 0.0], "r²SCAN+rVV10": [0.0, 0.0, 0.0], "optB88-vdW": [0.0, 0.0, 0.0], "RPBE": [-1.5, -2.8, -3.6], "range": [1.5, 2.8, 3.6], "range_without_RPBE": [0.0, 0.0, 0.0]}}}, "in_rev-vdW-DF2": {"apart": {"Al(C2H5)2(acac)*": "C to 1 Al (×2); O to 1 Al (×2)", "Al(C2H5)(acac)*": "C to 1 Al (×2); O to 1 Al (×2)", "C2H5*": "C to 1 Al"}, "along_the_path": {"before": {"eV_against_the_top_on_the_structures_mesh": -0.28, "parting_Al1–C9_Å": 1.98, "bonded": "C to 1 Al (×2); O to 1 Al (×2)"}, "top": {"eV_against_the_top_on_the_structures_mesh": 0.0, "parting_Al1–C9_Å": 2.13, "bonded": "Al to 2 Al; C to 1 Al (×2); H to 1 Al; O to 1 Al (×2)"}, "after": {"eV_against_the_top_on_the_structures_mesh": -0.59, "parting_Al1–C9_Å": 3.17, "bonded": "Al to 2 Al; C to 1 Al (×2); O to 1 Al (×2)"}}, "at_the_top": {"bonds_to_the_slab_Å": {"Al1–Al(s)": [3.0, 3.17], "C9–Al(s)": [2.28], "H11–Al(s)": [2.01], "O21–Al(s)": [1.88], "C24–Al(s)": [2.14], "O29–Al(s)": [1.86]}, "own_bonds_Å": {"Al1–C2": 1.98, "C2–C5": 1.54, "Al1–C9": 2.13, "C9–C12": 1.54, "C16–C20": 1.49, "Al1–O21": 1.93, "C20–O21": 1.41, "C20–C22": 1.37, "C22–C24": 1.47, "C24–C25": 1.52, "Al1–O29": 1.85, "C24–O29": 1.5}, "bader_charge_e": -1.91, "bader_charges_e": {"Al1": 2.31, "C2": -0.64, "C5": 0.03, "C9": -0.86, "C12": 0.01, "C16": 0.03, "C20": 0.34, "O21": -1.45, "C22": -0.1, "C24": -0.12, "C25": 0.03, "O29": -1.43}, "work_function_eV": {"clean": 4.24, "with_it": 3.63}, "largest_move_of_a_slab_atom_Å": 0.19, "wavenumbers_cm-1": "58i 55 75 83 91 95 128 145 149 165 182 193 199 209 215 243 249 260 274 286 313 342 362 378 399 426 480 506 526 557 565 598 614 702 731 822 845 857 907 917 943 947 970 989 991 1001 1011 1051 1135 1162 1167 1179 1186 1222 1271 1348 1355 1361 1365 1376 1400 1406 1414 1419 1433 1435 1437 1451 1461 1567 2687 2874 2901 2903 2914 2924 2925 2945 2954 2967 2972 2977 2990 2993 3012 3018 3052", "structure_Å": "Al1 0.00 0.00 2.46; C2 -0.32 -0.09 4.41; H3 -1.29 0.40 4.58; H4 -0.48 -1.14 4.72; C5 0.73 0.57 5.32; H6 0.42 0.57 6.38; H7 0.91 1.62 5.04; H8 1.70 0.06 5.28; C9 2.10 -0.39 2.38; H10 2.14 0.51 3.02; H11 3.03 -0.16 1.80; C12 2.38 -1.67 3.18; H13 1.60 -1.88 3.93; H14 3.35 -1.61 3.71; H15 2.42 -2.55 2.52; C16 -3.86 -0.19 3.06; H17 -4.30 -1.00 2.44; H18 -4.66 0.51 3.33; H19 -3.46 -0.66 3.97; C20 -2.75 0.50 2.33; O21 -1.78 -0.38 1.82; C22 -2.52 1.85 2.37; H23 -3.29 2.45 2.85; C24 -1.33 2.60 1.95; C25 -0.90 3.63 2.98; H26 -1.72 4.35 3.16; H27 -0.03 4.20 2.62; H28 -0.64 3.16 3.95; O29 -0.15 1.69 1.72; Al(s) 0.17 1.56 -0.10; Al(s) 2.05 -0.57 0.10; Al(s) -1.88 -0.62 -0.05; Al(s) -1.81 3.46 0.05"}}, "notes": ["Whatever has over nine atoms other than H is in a wider cell than the rest. Each energy is taken against its own cell's clean slab.", "No barrier was sought between the gas and its adsorbed state."], "run_times": ["a search for a fragment's poses with the learned potential PET-MAD (155 atoms): 1,508 s on 16 vCPUs (AMD EPYC).", "a search for a step's saddles with the learned potential PET-MAD (155 atoms): 3,078 s on 16 vCPUs (AMD EPYC).", "rev-vdW-DF2 search for a saddle and its ends in our DFT code, with the learned potential PET-MAD choosing the steps, 2 runs (155 atoms): 569 to 2,547 s each on 16 vCPUs (AMD EPYC, Intel Xeon).", "rev-vdW-DF2 relaxation of a slab in our DFT code (126 atoms): 69 s on 16 vCPUs (Intel Xeon).", "rev-vdW-DF2 single point on a slab in our DFT code, with a search for lower electronic states, 3 runs (126 to 155 atoms): 41 to 721 s each on 16 vCPUs (AMD EPYC).", "r²SCAN+rVV10 single point on a slab in our DFT code, with a search for lower electronic states, 2 runs (126 to 155 atoms): 285 to 311 s each on 16 vCPUs (AMD EPYC, Intel Xeon).", "optB88-vdW single point on a slab in our DFT code, with a search for lower electronic states, 2 runs (126 to 155 atoms): 87 to 259 s each on 16 vCPUs (AMD EPYC, Intel Xeon).", "RPBE single point on a slab in our DFT code, with a search for lower electronic states, 2 runs (126 to 155 atoms): 71 to 196 s each on 16 vCPUs (AMD EPYC, Intel Xeon).", "searches for saddles and their ends with a learned potential, and not DFT (155 atoms): 42 s on one shared H100.", "rev-vdW-DF2 force constants of an adsorbate by finite differences in our DFT code, 5 runs (155 atoms): 934 to 2,381 s each on 16 vCPUs (AMD EPYC, Intel Xeon)."]}